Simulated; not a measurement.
{"formula": "NaLa2OsO6", "space_group": "P2_1/c", "property": "refractive index and optical absorption", "method": {"name": "r²SCAN by independent particles, moved to HSE06's gap, without excitons, local fields, phonons or spin–orbit coupling", "program": "dft", "known_error": "We have no test on magnets, and in our tests on 54 other crystals with direct gaps over 1.2 eV, it missed the refractive index measured below the gap by 3% on average."}, "notes": ["In a magnet one shift for all transitions is crude, and those within an ion's own shell, which colour many such crystals, are missing. If p, d or f levels of Os form a band edge, spin–orbit coupling mixes them, which can brighten a weak or forbidden transition, though not one that parity forbids, and can shrink the spread between polarisations. r²SCAN misplaces the f levels of La, so the transitions from or to them are unreliable.", "Spin–orbit coupling, which is left out, may change the gap and this spectrum.", "The onsets share the error of HSE06's gap. In our one test on a magnet of a 4d or 5d metal HSE06's gap was about 2 eV wider than the measured one, and in 44 magnetic insulators of 3d metals it missed by 0.7 eV on average.", "The remaining notes are on the crystal's structure and ground state.", "With spin–orbit coupling a gap in r²SCAN is usually too narrow, so it needn't be nearer the real one than the gap without.", "The magnetic orders were compared without spin–orbit coupling, which is strong on Os, and can change which is lowest.", "r²SCAN can choose the wrong magnetic order, or give one to a crystal that really has none."], "caution": "The crystal's structure or ground state is in some doubt; see the notes after the results.", "values": {"refractive_index_at_long_wavelengths": 2.15, "electronic_permittivity": 4.61, "refractive_index_at_589_nm": 2.23, "refractive_index_at_589_nm_by_polarisation": {"along c": 2.18, "at 38° from a": 2.23, "at 19° from b": 2.29}, "birefringence_at_long_wavelengths": 0.072, "birefringence_at_589_nm": 0.108, "abbe_number": null, "onset_of_direct_absorption_at_1_per_μm_eV": 2.79, "onset_above_band_gap_eV": 0.21, "onset_of_direct_absorption_at_10_per_μm_eV": 2.94, "direct_absorption_at_589_nm_per_μm": 0, "efficiency_of_an_ideal_solar_cell_0.5_μm_thick_by_direct_absorption_percent": 6.1}, "structure": {"cell": {"a": 5.619, "b": 5.951, "c": 9.771, "beta": 124.52}, "sites": [["Na", "2a", 0, 0, 0], ["La", "4e", 0.2311, 0.0641, 0.7476], ["Os", "2d", 0.5, 0, 0.5], ["O", "4e", 0.1638, 0.176, 0.4511], ["O", "4e", 0.269, 0.7215, 0.4383], ["O", "4e", 0.3765, 0.0425, 0.269]], "relaxed_in": "r²SCAN", "starting_structure": "a measured one from the Crystallography Open Database"}, "ground_state": {"method": "r²SCAN", "program": "dft", "energy_above_hull_meV_per_atom": 0, "magnetic_order": "antiferromagnetic"}, "notes_on_the_results": {"notes": ["Every transition is moved up by 1.23 eV, which makes the least direct gap 2.59 eV, as in HSE06. That is also its band gap, to within 0.02 eV.", "The transition across r²SCAN's least direct gap is forbidden or nearly so: its Kane energy 2|p|²/m is under 0.01 eV. The first transition at that point whose mean Kane energy is 1 eV or more lies 2.71 eV higher.", "Some polarisation reaches 1 per μm at 2.74 eV, and at 2.85 eV all of them do, a spread of 0.11 eV. The first polarisation lies at 23° from b and the last at 29° from c, 87° apart.", "Up to 10 eV, the mean ε₂, smoothed, has peaks of 1.6 at 3.0 eV, 4.9 at 5.0 eV and 6.6 at 9.4 eV.", "The mean index rises by 0.1040 from 656 to 486 nm, for an Abbe number of 11.9, which doesn't count, since the crystal absorbs at or near those wavelengths.", "Sunlight (AM1.5G) offers 5.2 mA/cm² above the band gap of 2.58 eV, of which a film 500 nm thick on a mirror, with no reflection at its front, absorbs 2.9. With only the radiative loss of a perfect absorber with that gap, a film's efficiency would be 6.1%.", "The remaining notes are on the crystal's structure and ground state.", "The ground state's band edges weren't searched for again with spin–orbit coupling, so its gap with that may be too wide.", "Without a U, the gap in r²SCAN of a compound with moments on an open d shell can be several times too narrow."]}, "run_times": {"this_property": ["HSE06 single point with band energies (40 atoms, 16 k-points, bands at 4 k-points, spin-polarised): 70 s on 32 vCPUs (AMD EPYC).", "r²SCAN single point with independent-particle optics (40 atoms, 96 k-points, 233 empty bands, spin-polarised): 12 min on one H100 GPU.", "r²SCAN single point with independent-particle optics (40 atoms, 96 k-points, 1 k-point for the optics, 167 empty bands, spin-polarised): 74 s on 16 vCPUs (AMD EPYC).", "Together these used 57 vCPU-minutes and 12 min of an H100."]}}